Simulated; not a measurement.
{"formula": "MgSnO3", "space_group": "R3c", "property": "point defect", "of": {"defect": "Al on Mg's site"}, "method": {"name": "r²SCAN supercell at one k-point, searched from several starting structures in PBEsol, corrected for its size, and set against HSE06's band edges", "program": "VASP 6.6.1, with our DFT code for the band edges and the permittivity, and pydefect 0.10.1 for the correction", "known_error": "Twenty donors' levels were 0.15 eV from measured ones on average, but the seven deeper than 0.1 eV were 0.4 off and the worst 1.4; formation energies were 0.5 eV off for Schottky and Frenkel pairs, nearly all in halides, and a like calculation of neutral oxygen vacancies was 0.8 eV off."}, "notes": ["Charges from +1 to −1 were calculated, in a supercell of 80 atoms whose images lie 10.5 Å apart. There, at one mean-value k-point, away from Γ, VASP relaxed eight defect structures with PBEsol, and then, with r²SCAN, the best at each charge that the defect held. A relaxation stops, often at its first step in the second functional, once it is predicted to gain under 4 meV more in the first or 8 meV in the second, and that gain is counted. One that runs out of steps may have up to 50 meV left. The size correction (after Kumagai and Oba) uses a static permittivity of 9.7 to 12.4 by axis.", "The remaining notes are on the crystal's structure and ground state.", "The gap in r²SCAN is typically 20 to 30% too narrow, by our tests."], "caution": "Some of these results are doubtful; see the notes after them.", "values": {"host_band_gap_eV": 4.14, "stable_charges": [1, 0], "transition_levels": [{"charges": "+1/0", "above_valence_band_eV": 4.1, "below_conduction_band_eV": 0.04, "kind": "shallow donor"}], "formation_energy_with_fermi_level_at_valence_band_top_eV": {"+1": -2.87, "0": 1.24}, "formation_energy_with_fermi_level_in_mid_gap_eV": -0.8, "growth_for_these_energies": {"favours_the_defect": "most", "chemical_potentials_from_elements_at_0_K_eV": {"Al": -4.19, "Mg": -3.18}, "in_equilibrium_with": ["the phases into which the crystal would decompose, in its place", "elemental Sn", "solid SnO₂ from the Materials Project", "solid MgAl₂O₄ from the Materials Project"]}}, "structure": {"cell": {"a": 5.238, "c": 14.04}, "sites": [["Mg", "6a", 0, 0, 0], ["Sn", "6a", 0, 0, 0.2091], ["O", "18b", 0.0355, 0.3635, 0.2741]], "relaxed_in": "r²SCAN", "starting_structure": "a calculated one from the Alexandria database"}, "ground_state": {"method": "r²SCAN", "program": "our DFT code", "energy_above_hull_meV_per_atom": 6, "magnetic_order": "none"}, "notes_on_the_results": {"notes": ["Aligned by the mean electrostatic potential, HSE06's valence-band top lies 0.81 eV below r²SCAN's, and its conduction-band bottom 0.13 eV above r²SCAN's, whose gap is 3.20 eV with the supercell's settings. These values leave out spin–orbit coupling, which hardly changes the ground state's gap. Unless it is said below, a deep level stays put while those edges move, so its depth changes by that edge's shift.", "The level (+1/0) is shallow: no deeper state of its electron was found by a search that began in PBEsol, and a hydrogen-like model with a calculated band mass of 0.33 free-electron masses binds it by roughly 0.04 eV.", "At a charge of +1, it has 6 O at 1.92 to 2.02 Å, where Mg had 6 O at 2.04 to 2.18 Å.", "These energies put the crystal 6 meV per atom above its competing phases of other formulas, which is within the functional's error, so it is taken as level with them, which narrows the chemical potentials' range or fixes them.", "At a charge of −1 the extra electrons spread widely from each of the search's usual starting structures that settled in PBEsol, whose conduction band lies too low. So four distorted starting structures were relaxed again at a k-point where that band lies 0.63 eV higher. None gave a settled structure with those electrons localised in the gap. A DX centre isn't ruled out.", "O₂ is taken as no richer than at 1000 K and 1 bar, and all else is at 0 K. With the Fermi level less than 2.87 eV above the valence-band top its energy is below zero, so it would form until it had pushed the Fermi level back.", "Only the nearest neighbours are listed, so longer bonds may be left out. HSE06 often makes so wide a gap too narrow, by a few tenths of an eV or, in the widest, by over 2 eV, so levels may lie further from one edge or both than is given, and one just inside the true gap may be missed. The edges' error also passes into the formation energies of charged states, and of those with a shallow or localised carrier."]}, "run_times": {"this_property": ["Our DFT code, r²SCAN single point (10 atoms, 108 k-points): 7 s on 4 vCPUs (AMD EPYC).", "Our DFT code, HSE06 single point with band energies (10 atoms, 4×4×4 k-mesh, bands at 2 k-points): 19 s on 16 vCPUs (AMD EPYC).", "Our DFT code, r²SCAN single point with band energies (10 atoms, 196 k-points, bands at 4 k-points): 9 s on 4 vCPUs (AMD EPYC).", "Our DFT code, r²SCAN DFPT Γ-point phonons, permittivity and Born charges with their ground state (10 atoms, 108 k-points, further k-points of its own for the field's response): 22 s on 16 vCPUs (AMD EPYC).", "pydefect, finite-size charge corrections, 14 runs: 2 to 3 s each on 4 vCPUs (Intel Xeon), summing to 30 s.", "Its runs, timed or not, include those on the perfect crystal, and any on an element, but not those behind its hull of competing phases."]}}